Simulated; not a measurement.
{"formula": "Ca5Ga6O14", "space_group": "Cmc2_1", "property": "doping limits", "method": {"name": "r²SCAN supercells of the charged native defects, at one k-point, corrected for their size, and set against HSE06's band edges", "program": "VASP 6.6.1, with our DFT code for the band edges and the permittivity, and pydefect 0.10.1 for the correction", "known_error": "Where two crystals' limits differed by 0.75 eV or more, the one with the lower value had reached the higher measured carrier density in 26 of 26 p-type pairs, mostly against three oxides, and 36 of 47 n-type ones, and in wide gaps the limits can be too hopeful by 0.7 eV or more."}, "notes": ["The limits are from vacancies of Ca, Ga and O; interstitial Ca, Ga and O; the antisites O on Ca, O on Ga, Ca on O, Ga on O, Ga on Ca and Ca on Ga. Of the sites of Ga and O, only three each were calculated. Net charges are in brackets, with any spin. With its electrons paired, each is taken at its usual charges, or, if it has none, at growing charges of both signs, up to one that is too great for it, and beyond 4 only as far as its ions' full charges lead. Unpaired electrons are tried where one of those states has a level for them. A listed state needn't be the defect's stable one anywhere in the gap, and at a high charge may include carriers that the host traps beside it. The supercell has 100 atoms, and its images lie 11.3 Å apart. There, at one mean-value k-point, away from Γ, VASP relaxed 154 defect structures with PBEsol, and then, with r²SCAN, each defect's best at each charge that it held. A relaxation stops, often at its first step in the second functional, once it is predicted to gain under 4 meV more in the first or 8 meV in the second, and that gain is counted. One that runs out of steps may have up to 50 meV left. The size correction (after Kumagai and Oba) uses a static permittivity of 7.8 to 11.8 by axis.", "A limit is the Fermi level at which the first of these native defects costs nothing, and says nothing of whether a dopant dissolves or is shallow.", "The remaining notes are on the crystal's structure and ground state.", "The gap in r²SCAN is typically 20 to 30% too narrow, by our tests."], "caution": "Some of these results are doubtful; see the notes after them.", "structure": {"cell": {"a": 11.49, "b": 11.269, "c": 10.473}, "sites": [["Ca", "4a", 0, 0.0268, 0], ["Ca", "8b", 0.1427, 0.316, 0.0452], ["Ca", "8b", 0.1586, 0.3999, 0.4974], ["Ga", "4a", 0, 0.1997, 0.3049], ["Ga", "4a", 0, 0.4997, 0.2799], ["Ga", "8b", 0.1437, 0.1453, 0.7371], ["Ga", "8b", 0.244, 0.097, 0.2687], ["O", "4a", 0, 0.1129, 0.6723], ["O", "4a", 0, 0.2005, 0.1314], ["O", "4a", 0, 0.3534, 0.3672], ["O", "4a", 0, 0.4884, 0.1082], ["O", "8b", 0.1253, 0.1245, 0.3794], ["O", "8b", 0.1263, 0.4342, 0.8665], ["O", "8b", 0.1608, 0.1494, 0.9096], ["O", "8b", 0.2138, 0.2781, 0.6626], ["O", "8b", 0.2346, 0.028, 0.654]], "relaxed_in": "r²SCAN", "starting_structure": "a calculated one from the Materials Project"}, "values": {"host_band_gap_eV": 4.91, "p_type_limit_above_valence_band_eV": 1.19, "n_type_limit_below_conduction_band_eV": 0.17, "growth_for_these_limits": "the best for each doping"}, "ground_state": {"method": "r²SCAN", "program": "our DFT code", "energy_above_hull_meV_per_atom": 2, "magnetic_order": "none"}, "notes_on_the_results": {"notes": ["Aligned by the mean electrostatic potential, HSE06's valence-band top lies 0.76 eV below r²SCAN's, and its conduction-band bottom 0.34 eV above r²SCAN's, whose gap is 3.81 eV with the supercell's settings. The chemical potentials are bounded by the crystal's competing phases, calculated in our DFT code with r²SCAN at 0 K, and by O₂ at 1000 K and 1 bar, with free energies from CODATA and the NIST-JANAF tables. Any lower form of its own formula is ignored. These energies put the crystal 2 meV per atom above its competing phases of other formulas, which is within the functional's error, so it is taken as level with them, which narrows the chemical potentials' range or fixes them.", "p-type limit: 1.19 eV, counted from the valence-band top into the gap. With the Fermi level there, the O vacancy (2+) costs nothing. This is with chemical potentials, counted from the elements at 0 K, of −5.34 eV for Ca, −3.80 eV for Ga and −1.10 eV for O, in equilibrium with O₂ gas at 1000 K and 1 bar, solid CaO from the Materials Project and solid Ca₃Ga₄O₉ from the Materials Project.", "In that growth, with the Fermi level at the valence-band top, the formation energies, in the order in which the donors would pin it, are −2.38 eV for the O vacancy (2+), −2.07 eV for interstitial Ca (2+), −2.73 eV for interstitial Ga (3+), −3.17 eV for Ca on O (4+), −0.66 eV for Ga on Ca (+), −2.51 eV for Ga on O (5+), −1.24 eV for Ga on O (4+, spin 1/2), −0.35 eV for Ga on O (3+), 0.84 eV for Ca on O (3+, spin 1/2), 0.56 eV for interstitial Ga (2+, spin 1/2), 1.93 eV for Ca on O (2+), 2.90 eV for Ga on O (2+, spin 1/2), 3.73 eV for O on Ga (2+, spin 3/2), 3.04 eV for interstitial Ga (+), 4.13 eV for O on Ca (+, spin 1/2), 4.70 eV for O on Ga (+) and 6.25 eV for Ga on O (+). Around the O vacancy (2+), one Ga atom nearby moves 1.4 Å away from the site, and then has 4 O at 1.77 to 2.03 Å.", "n-type limit: 0.17 eV, counted from the conduction-band bottom into the gap. With the Fermi level there, the Ca vacancy (2−) costs nothing. This is with chemical potentials, counted from the elements at 0 K, of −2.80 eV for Ca, 0.00 eV for Ga and −3.63 eV for O, in equilibrium with elemental Ga, solid CaO from the Materials Project and solid Ca₃Ga₄O₉ from the Materials Project.", "In that growth, with the Fermi level at the conduction-band bottom, the formation energies, in the order in which the acceptors would pin it, are −0.34 eV for the Ca vacancy (2−), −0.28 eV for interstitial O (2−), 0.22 eV for O on Ca (4−), 0.70 eV for the Ga vacancy (3−), 1.72 eV for O on Ga (5−), 0.49 eV for Ca on Ga (−), 0.78 eV for Ga on Ca (−), 2.53 eV for Ga on O (3−), 2.64 eV for O on Ca (3−, spin 1/2), 3.60 eV for O on Ga (4−, spin 1/2), 2.43 eV for Ga on O (2−, spin 1/2), 3.19 eV for the Ga vacancy (2−, spin 1/2), 5.37 eV for O on Ga (3−), 4.04 eV for O on Ca (2−), 2.17 eV for interstitial O (−, spin 1/2), 2.55 eV for Ga on O (−), 3.08 eV for the Ca vacancy (−, spin 1/2), 6.97 eV for O on Ga (2−, spin 1/2), 7.12 eV for O on Ca (−, spin 1/2) and 9.27 eV for O on Ga (−). Where a defect costs more at a greater charge, by these energies it never takes that charge with the Fermi level in the gap. For Ca on O (2−) there is only a rough estimate from PBEsol, by which it would pin the Fermi level later. Around the Ca vacancy (2−), its 6 nearest O (at first 2.28 to 2.63 Å away) move by up to 0.8 Å outwards and 0.1 Å inwards.", "HSE06 often falls short in a gap this wide. DD-RSH-CAM, a hybrid whose exact exchange follows the crystal's screening in r²SCAN, puts the band edges 6.8 eV apart, by our DFT code and without spin–orbit coupling. In oxides that is often 0.5 eV or more too wide. With its edges in place of HSE06's, the same defects would give a p-type limit of 2.58 eV and an n-type limit of 0.67 eV. In our tests on four oxides and nitrides, published n-type limits lay within about 0.2 eV of DD-RSH-CAM's, and three p-type ones between the two hybrids'.", "O on Ca (2+) and O on Ga (3+) are left out, since each doesn't hold that charge here, and takes electrons from the valence band or from distant atoms. Ca on O (4−) and Ca on O (3−) are left out, since each doesn't hold that charge here, and gives electrons to the conduction band or to distant atoms. Whether a defect holds a charge was tested only in PBEsol or r²SCAN, so a state that is left out might be held with the Fermi level between r²SCAN's band edge and HSE06's. The n-type limit lies beyond r²SCAN's own band edge, so such a state could pin the Fermi level sooner. A hole or an electron in a wide orbital that is made of a band's own states is taken to move with that band's edge from r²SCAN to HSE06. The formation energies above include that change, which is 0.34 eV for Ca on O (3+, spin 1/2)."]}, "run_times": {"this_property": ["Our DFT code, r²SCAN single point (50 atoms, 16 k-points): 30 s on 4 vCPUs (AMD EPYC).", "Our DFT code, HSE06 single point with band energies (50 atoms, 8 k-points, bands at 1 k-point): 5.7 min on 16 vCPUs (AMD EPYC).", "Our DFT code, r²SCAN single point with band energies (50 atoms, 32 k-points, bands at 4 k-points): 14 s on 16 vCPUs (AMD EPYC).", "Our DFT code, r²SCAN DFPT Γ-point phonons, permittivity and Born charges with their ground state (50 atoms, 16 k-points, further k-points of its own for the field's response): 5.0 min on 16 vCPUs (AMD EPYC).", "pydefect, finite-size charge corrections, 192 runs: 2 to 3 s each on 4 vCPUs, summing to 7.0 min.", "Our DFT code, r²SCAN DFPT permittivity and Born charges with their ground state (50 atoms, 16 k-points, further k-points of its own for the field's response): 72 s on 16 vCPUs (AMD EPYC).", "Our DFT code, RPA@r²SCAN dielectric matrix at one q-point with its ground state (50 atoms, 1 k-point, 2,828 empty bands, 100 eV screening cutoff): 4.1 min on 16 vCPUs (Intel Xeon).", "Our DFT code, DD-RSH-CAM single point (50 atoms, 8 k-points): 7.6 min on 16 vCPUs (AMD EPYC).", "Our DFT code, DD-RSH-CAM's screened stand-in single point with band energies (50 atoms, 8 k-points, bands at 1 k-point): 7.3 min on 16 vCPUs (AMD EPYC).", "Its runs, timed or not, include those on the perfect crystal, and any on an element, but not those behind its hull of competing phases."]}}